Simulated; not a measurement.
{"formula": "TiNb4Ir5", "space_group": "P4/mmm", "property": "relaxed structure and formation energy", "method": {"name": "r²SCAN", "program": "dft", "known_error": "On alloys and other crystals with few anions or none in our tests, it missed measured formation enthalpies by 0.05 eV per atom and volumes by 1.5% on average. Its competing phases and elements may have used any of our builds. Put on one zero, their energies agreed within 0.13 meV per atom in nine of ten, but about one magnetic run in fifty ended in another state."}, "notes": ["A learned potential took the relaxation's first steps, and DFT finished it. No distortion of lower symmetry was looked for, except any that an order of spins or orbitals brings, so the crystal may be unstable against one.", "The values with spin–orbit coupling rest on a further run, with no atom moved. All the others leave it out.", "The hull is built from a list of measured and predicted phases of these elements, in the same method. Most of those were relaxed by a learned potential and then loosely by DFT, which in a few left the potential's cell as it was.", "In our tests the cohesive energies of 22 transition metals missed by 0.4 eV per atom on average, and a compound carries its elements' errors in proportion.", "The states at the Fermi level are averaged over about 0.1 eV.", "A label such as Nb1 counts that element's sites, in the structure's order.", "The formation energy is relative to ω-Ti (lower in r²SCAN than its usual form), bcc Nb and fcc Ir.", "Our list of phases has no other structure of this formula, so none was compared."], "structure": {"cell": {"a": 2.882, "c": 18.844}, "sites": [["Ti", "1a", 0, 0, 0], ["Nb", "2g", 0, 0, 0.1943], ["Nb", "2g", 0, 0, 0.398], ["Ir", "1d", 0.5, 0.5, 0.5], ["Ir", "2h", 0.5, 0.5, 0.0884], ["Ir", "2h", 0.5, 0.5, 0.2962]], "relaxed_in": "r²SCAN", "before_relaxation": {"source": "a calculated one from the Alexandria database", "space_group": "P4/mmm", "cell": {"a": 2.896, "c": 18.979}, "sites": [["Ti", "1a", 0, 0, 0], ["Nb", "2g", 0, 0, 0.194], ["Nb", "2g", 0, 0, 0.3981], ["Ir", "1d", 0.5, 0.5, 0.5], ["Ir", "2h", 0.5, 0.5, 0.0892], ["Ir", "2h", 0.5, 0.5, 0.2958]]}}, "values": {"formation_energy_eV_per_atom": -0.666, "energy_above_hull_meV_per_atom": 5, "cohesive_energy_eV_per_atom": 7.27, "band_gap_eV": 0.0, "states_at_fermi_level_per_eV_per_atom": 0.7, "unenhanced_sommerfeld_coefficient_mJ_per_K2_per_mol_of_atoms": 1.65, "density_g_per_cm3": 14.65, "volume_Å3_per_atom": 15.65, "magnetic_order": "none", "formation_energy_with_spin_orbit_eV_per_atom": -0.661, "band_gap_with_spin_orbit_eV": 0.0, "states_at_fermi_level_with_spin_orbit_per_eV_per_atom": 0.69, "dimensions_of_bonding": 3, "is_polar": false, "nearest_neighbours_Å": {"Ti–Ir": 2.63, "Nb–Ir": 2.8}, "neighbours": {"Ti": "8 Ir at 2.63 Å and 4 Ti at 2.88 Å [cuboctahedron]", "Nb1": "8 Ir (4 at 2.80 and 4 at 2.85 Å) and 4 Nb at 2.88 Å [cuboctahedron]", "Nb2": "8 Ir at 2.80 Å and 4 Nb at 2.88 Å [cuboctahedron]", "Ir1": "8 Nb at 2.80 Å and 4 Ir at 2.88 Å [cuboctahedron]", "Ir2": "4 Ti at 2.63 Å, 4 Nb at 2.85 Å and 4 Ir at 2.88 Å [cuboctahedron]", "Ir3": "8 Nb at 2.80 Å and 4 Ir at 2.88 Å [cuboctahedron]"}, "shortest_distances_of_other_pairs_Å": {"Ti–Nb": 3.66}, "lowest_mixture_of_other_formulas": [{"formula": "NbIr", "space_group": "Cmcm", "share_of_atoms": 0.76, "formation_energy_eV_per_atom": -0.59}, {"formula": "Ti5NbIr6", "space_group": "Immm", "share_of_atoms": 0.24, "formation_energy_eV_per_atom": -0.925, "structure_is_from": "Alexandria"}], "energy_above_that_mixture_meV_per_atom": 5}, "notes_on_the_results": {"notes": ["No lower state came from starting with parallel or opposed spins."]}, "run_times": {"relaxation_and_ground_state": ["The learned potential PET-MAD, first guess at the structure, which DFT may not use (10 atoms): 14 s on 4 vCPUs (AMD EPYC).", "r²SCAN single point, 10 runs (10 atoms): from 9 s (196 k-points, light settings) to 24 s (196 k-points, spin-polarised, light settings) on 4 vCPUs (AMD EPYC), summing to 2.8 min.", "r²SCAN single point, 2 runs (20 atoms, 121 k-points, spin-polarised, light settings): 12 to 14 s each on 16 vCPUs (AMD EPYC).", "r²SCAN relaxation (10 atoms, 242 k-points, 6 steps): 26 s on 4 vCPUs (AMD EPYC).", "r²SCAN relaxation (10 atoms, 576 k-points, 5 steps): 13 s on 16 vCPUs (AMD EPYC).", "r²SCAN single point with band energies (10 atoms, 392 k-points, bands at 155 k-points): 10 s on 16 vCPUs (AMD EPYC).", "r²SCAN single point with density of states (10 atoms, 162 k-points, 1,296-point k-mesh for the density of states): 17 s on 4 vCPUs (AMD EPYC).", "r²SCAN+SOC single point with density of states (10 atoms, 162 k-points, 1,296-point k-mesh for the density of states): 21 s on 16 vCPUs (AMD EPYC).", "Together these used 33 vCPU-minutes."]}}